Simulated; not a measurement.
{"formula": "Mg2Al3MoS8", "space_group": "R-3m", "property": "magnetic ground state among collinear orders", "method": {"name": "r²SCAN", "program": "dft", "known_error": "On insulators without a U in our tests, it told rightly whether a magnet has a net moment or is an antiferromagnet in 124 of 135, missed measured ordered moments by 0.4 μB on average, and gave an order to 9 of 22 that really have none. Its competing phases and elements may have used any of our builds. Put on one zero, their energies agreed within 0.13 meV per atom in nine of ten, but about one magnetic run in fifty ended in another state."}, "notes": ["The moments are spins alone, and a site's is that within a sphere whose radius is about 0.4 of its atom's shortest bond."], "caution": "Some of these results are doubtful; see the notes after them.", "structure": {"cell": {"a": 7.205, "c": 18.006}, "sites": [["Mg", "6c", 0, 0, 0.3735], ["Al", "9d", 0.5, 0, 0.5], ["Mo", "3a", 0, 0, 0], ["S", "6c", 0, 0, 0.2381], ["S", "18h", 0.1527, 0.8473, 0.0901]], "relaxed_in": "r²SCAN", "starting_structure": "a calculated one from the Alexandria database"}, "values": {"magnetic_order": "antiferromagnetic", "kind_of_order_is_decided_in_this_method": true, "net_moment_μB_per_formula_unit": 0.0, "site_moments_μB": {"Mo": [1.99, -1.99]}, "list_of_orders": [{"order": "the ground state's order (spins opposed in none of the Mo–Mo pairs at 7.21 Å and all at 7.30 Å)", "energy_meV_per_magnetic_atom": -22}, {"order": "spins opposed in 2/3 of the Mo–Mo pairs at 7.21 Å and 2/3 at 7.30 Å", "energy_meV_per_magnetic_atom": -18.2}, {"order": "spins opposed in 2/3 of the Mo–Mo pairs at 7.21 Å and 1/3 at 7.30 Å", "energy_meV_per_magnetic_atom": -10.9}, {"order": "parallel spins", "energy_meV_per_magnetic_atom": 0}]}, "ground_state": {"method": "r²SCAN", "program": "dft", "energy_above_hull_meV_per_atom": 61}, "notes_on_the_results": {"notes": ["By their coarse meshes of k-points, the list's energies can be several meV off.", "Spins are parallel out to 7.21 Å, and opposed in all of the Mo–Mo pairs at 7.30 Å and in all at 10.26 Å. The spins form alternating (001) layers, 6.0 Å apart. With its spins parallel, the net moment is 3.00 μB per formula unit, which counts the spin outside the spheres too.", "This is the lowest state found from five collinear starts. The list's distances and energies, per Mo, are from rougher runs with fewer k-points, on the structure relaxed from parallel spins. With the full k-points, and relaxed only where that promised a gain, this state lies 22 meV per Mo below parallel spins. Relaxing this order promised next to no gain, so its structure is the one to which the parallel start relaxed. The list leaves out the state without moments, which lies at +1500.", "Without a U, the gap in r²SCAN of a compound with moments on an open d shell can be several times too narrow."]}}